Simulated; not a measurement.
{"formula": "Rb3Sm2ErS6", "space_group": "C2/m", "property": "band gap", "method": {"name": "HSE06, without phonons or spin–orbit coupling", "program": "our DFT code", "known_error": "In our tests on six semiconductors with 4f electrons in the core, HSE06's gap was narrower than the measured one, mostly an edge of absorption, by 0.35 eV on average and by up to 0.6."}, "notes": ["HSE06's band edges were sought on its k-mesh, at points where the ground state's bands lie at or near their edges, and where its own levels pointed to a narrower gap. So a place that symmetry doesn't fix is usually taken from those bands, and is only rough.", "Real 4f levels can lie within the gap, and absorb light below it.", "Coordinates of k are in the reciprocal axes of the conventional cell.", "The remaining notes are on the crystal's structure and ground state.", "Sm and Er are calculated as trivalent, with their 4f electrons held in the core, so those moments and levels are left out. Their PAW files are pslibrary's, regenerated with an added f projector that was set by agreement with VASP.", "Sm's empty 4f level may really lie below the conduction band, and narrow the gap."], "structure": {"cell": {"a": 7.081, "b": 12.265, "c": 7.973, "beta": 107.23}, "sites": [["Rb", "2a", 0, 0, 0], ["Rb", "4g", 0, 0.3319, 0], ["Sm", "4h", 0, 0.1666, 0.5], ["Er", "2d", 0, 0.5, 0.5], ["S", "4i", 0.2398, 0, 0.6959], ["S", "8j", 0.228, 0.3372, 0.6956]], "relaxed_in": "r²SCAN+rVV10", "starting_structure": "a calculated one from the Alexandria database"}, "values": {"band_gap_eV": 3.16, "gap_type": "indirect", "valence_top_at": "Γ", "conduction_bottom_at": "zone-boundary point k = (0, 1, 0)", "least_direct_gap_eV": 3.52, "least_direct_gap_at": "near k = (0.5, 0.36, −0.47)"}, "ground_state": {"method": "r²SCAN+rVV10", "program": "our DFT code", "energy_above_hull_meV_per_atom": 3, "band_gap_eV": 2.56, "magnetic_order_without_4f_moments": "none"}, "run_times": {"this_property": ["Our DFT code, HSE06 single point with band energies (12 atoms, 30 k-points, bands at 5 k-points): 3.3 min on 16 vCPUs (Intel Xeon)."]}}